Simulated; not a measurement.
{"formula": "Rb2B10O14(OH)4·H2O", "space_group": "P-1", "property": "effective masses", "method": {"name": "r²SCAN without spin–orbit coupling or phonons, as the bare bands' conductivity masses, averaged over each edge's carriers at 300 K", "program": "The DFT code and BoltzTraP2 26.3.1", "known_error": "We have no test on bands as narrow as its holes', whose masses depend strongly on the functional, and whose real carriers often hop as small polarons, while in our tests the electrons' masses of 12 semiconductors were 8% off HSE06's."}, "notes": ["A carrier's mass is the harmonic mean over directions.", "The distance to the next band is the least at one k-point, among the states within 0.1 eV of the edge.", "A density-of-states mass gives the effective density of states at 300 K, and can lie under the conductivity mass where a band isn't parabolic.", "Coordinates of k are in the reciprocal axes of the conventional cell.", "The remaining notes are on the crystal's structure and ground state.", "The gap in r²SCAN is typically 20 to 30% too narrow, by our tests."], "caution": "The crystal's structure or ground state is in some doubt; see the notes after the results.", "structure": {"cell": {"a": 7.607, "b": 9.252, "c": 12.003, "alpha": 99.04, "beta": 106.35, "gamma": 91.24}, "sites": [["Rb", "2i", 0.0135, 0.4514, 0.2431], ["Rb", "2i", 0.4113, 0.2302, 0.7103], ["H", "2i", 0.0616, 0.8107, 0.5951], ["H", "2i", 0.0966, 0.9424, 0.7826], ["H", "2i", 0.1302, 0.3808, 0.5021], ["H", "2i", 0.2356, 0.1113, 0.1298], ["H", "2i", 0.2375, 0.8215, 0.7809], ["H", "2i", 0.3608, 0.9175, 0.0262], ["B", "2i", 0.0793, 0.8357, 0.4354], ["B", "2i", 0.0822, 0.1455, 0.972], ["B", "2i", 0.0962, 0.8361, 0.2329], ["B", "2i", 0.1331, 0.6707, 0.0588], ["B", "2i", 0.2732, 0.0191, 0.4025], ["B", "2i", 0.318, 0.554, 0.5606], ["B", "2i", 0.3229, 0.454, 0.0578], ["B", "2i", 0.4563, 0.2479, 0.4006], ["B", "2i", 0.4925, 0.7454, 0.9717], ["B", "2i", 0.4985, 0.6454, 0.7672], ["O", "2i", 0.0065, 0.7411, 0.9814], ["O", "2i", 0.0163, 0.7838, 0.3182], ["O", "2i", 0.0158, 0.7665, 0.51], ["O", "2i", 0.0495, 0.1053, 0.8546], ["O", "2i", 0.1179, 0.8503, 0.7369], ["O", "2i", 0.1749, 0.7122, 0.176], ["O", "2i", 0.2012, 0.9585, 0.4801], ["O", "2i", 0.2001, 0.4531, 0.4769], ["O", "2i", 0.2092, 0.0744, 0.0459], ["O", "2i", 0.2054, 0.5523, 0.006], ["O", "2i", 0.2411, 0.9539, 0.2894], ["O", "2i", 0.3464, 0.556, 0.6779], ["O", "2i", 0.3729, 0.4543, 0.1745], ["O", "2i", 0.3833, 0.1459, 0.4503], ["O", "2i", 0.3828, 0.3528, 0.9812], ["O", "2i", 0.4041, 0.2558, 0.2844], ["O", "2i", 0.4093, 0.6552, 0.5194], ["O", "2i", 0.4236, 0.7369, 0.8536], ["O", "2i", 0.444, 0.8436, 0.0532]], "relaxed_in": "r²SCAN", "starting_structure": "a calculated one from the Materials Project"}, "values": {"electron_mass_mₑ": 0.57, "electron_masses_by_direction_mₑ": {"at 9° from a": 0.53, "at 9° from b": 0.56, "at 4° from the normal to the ab plane": 0.63}, "electron_density_of_states_mass_mₑ": 0.57, "effective_density_of_conduction_states_at_300_K_per_cm3": 1.1e+19, "conduction_bottom_at": "Γ", "distance_to_the_next_conduction_band_eV": 0.77, "hole_mass_mₑ": 13, "hole_masses_by_direction_mₑ": {"at 19° from [110]": 8.6, "at 15° from [1−10]": 14, "at 18° from the normal to the ab plane": 23}, "hole_density_of_states_mass_mₑ": 9.1, "effective_density_of_valence_states_at_300_K_per_cm3": 6.8e+20, "valence_top_at": "zone-boundary point k = (0.5, 0, 0)", "distance_to_the_next_valence_band_eV": 0.01}, "ground_state": {"method": "r²SCAN", "program": "dft", "energy_above_hull_meV_per_atom": 0, "magnetic_order": "none"}, "notes_on_the_results": {"notes": ["The remaining notes are on the crystal's structure and ground state.", "The crystal's relaxation moved far from the starting structure."]}, "run_times": {"this_property": ["r²SCAN single point with band energies, 6 runs (74 atoms, 12 k-points): from 11 s (bands at 1 k-point) to 3.3 min (bands at 320 k-points) on 16 vCPUs (AMD EPYC), summing to 8.0 min.", "BoltzTraP2, band interpolation and Boltzmann transport (74 atoms, 14 bands, 492 irreducible k-points): 10 s on 4 vCPUs (AMD EPYC).", "Together these used 2.1 vCPU-hours."]}}